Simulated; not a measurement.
{"formula": "KNaMnSi4O10", "space_group": "P-1", "property": "electric field gradients and quadrupole couplings", "method": {"name": "r²SCAN+U (U = 1.7 eV on Mn)", "program": "dft", "known_error": "In our tests on 74 crystals, none a known magnet or with a U, 83 quadrupole couplings lay typically 10% from the measured ones, but small ones can be far off, and in four salts with nearly degenerate d orbitals Fe's Mössbauer splittings were mostly 1.6 to 3 times too large."}, "notes": ["The gradients are for atoms at rest. Vzz is the tensor's principal value of largest size. A coupling is the size of eQVzz/h, for the isotope's tabulated quadrupole moment Q (Stone, IAEA, INDC(NDS)-0833, 2021). A site's number counts its element's sites in the structure's order.", "The gradients are those of the magnetic state, whose order, uneven filling of the orbitals or slight distortion can give a site a gradient or an asymmetry that the structure's symmetry forbids. Where it makes a site's atoms differ, the largest is given. An NQR line leaves out the hyperfine field of that order, which would split it.", "The remaining notes are on the crystal's structure and ground state.", "In our tests on oxides of divalent Mn or Ni, the gap in r²SCAN with a U was mostly too narrow, by up to 1.8 eV.", "r²SCAN+U can choose the wrong magnetic order, or give one to a crystal that really has none."], "caution": "Some of these results are doubtful; see the notes after them.", "structure": {"cell": {"a": 7, "b": 8.171, "c": 9.989, "alpha": 105.76, "beta": 99.28, "gamma": 114.69}, "sites": [["K", "2i", 0.1652, 0.2982, 0.491], ["Na", "2i", 0.1604, 0.6257, 0.9105], ["Mn", "2i", 0.3399, 0.3936, 0.0912], ["Si", "2i", 0.0633, 0.8619, 0.2323], ["Si", "2i", 0.2929, 0.677, 0.3695], ["Si", "2i", 0.3686, 0.1347, 0.7684], ["Si", "2i", 0.4622, 0.796, 0.7127], ["O", "2i", 0.0341, 0.2859, 0.9327], ["O", "2i", 0.109, 0.0753, 0.7065], ["O", "2i", 0.1258, 0.7661, 0.3452], ["O", "2i", 0.1939, 0.4619, 0.2561], ["O", "2i", 0.2775, 0.0712, 0.2678], ["O", "2i", 0.328, 0.6838, 0.5367], ["O", "2i", 0.3688, 0.941, 0.784], ["O", "2i", 0.4205, 0.6352, 0.7806], ["O", "2i", 0.4653, 0.1725, 0.6346], ["O", "2i", 0.4996, 0.3216, 0.9167]], "relaxed_in": "r²SCAN+U (U = 1.7 eV on Mn)", "starting_structure": "a measured one from the Crystallography Open Database"}, "values": {"sites": {"K": {"Vzz_1e21_V_per_m2": 2.3, "asymmetry": 0.5, "isotope": "39K", "quadrupole_coupling_size_MHz": 3.35, "highest_NQR_line_MHz": 1.74}, "Na": {"Vzz_1e21_V_per_m2": -1.53, "asymmetry": 0.93, "Vzz_axis": "at 24° to its shortest bond (to O)", "isotope": "23Na", "quadrupole_coupling_size_MHz": 3.86, "highest_NQR_line_MHz": 2.19}, "Mn": {"Vzz_1e21_V_per_m2": 5.84, "asymmetry": 0.73, "isotope": "55Mn", "quadrupole_coupling_size_MHz": 46.6, "highest_NQR_line_MHz": 12.9}, "Si1": {"Vzz_1e21_V_per_m2": -3.45, "asymmetry": 0.03}, "Si2": {"Vzz_1e21_V_per_m2": -3.55, "asymmetry": 0.12}, "Si3": {"Vzz_1e21_V_per_m2": -2.78, "asymmetry": 0.21}, "Si4": {"Vzz_1e21_V_per_m2": -3.84, "asymmetry": 0.07}, "O1": {"Vzz_1e21_V_per_m2": 4.38, "asymmetry": 0.56, "isotope": "17O", "quadrupole_coupling_size_MHz": 2.71, "highest_NQR_line_MHz": 0.771}, "O2": {"Vzz_1e21_V_per_m2": 7.77, "asymmetry": 0.35, "isotope": "17O", "quadrupole_coupling_size_MHz": 4.81, "highest_NQR_line_MHz": 1.41}, "O3": {"Vzz_1e21_V_per_m2": 7.8, "asymmetry": 0.5, "isotope": "17O", "quadrupole_coupling_size_MHz": 4.83, "highest_NQR_line_MHz": 1.39}, "O4": {"Vzz_1e21_V_per_m2": 4.02, "asymmetry": 0.5, "isotope": "17O", "quadrupole_coupling_size_MHz": 2.49, "highest_NQR_line_MHz": 0.715}, "O5": {"Vzz_1e21_V_per_m2": 8.94, "asymmetry": 0.15, "isotope": "17O", "quadrupole_coupling_size_MHz": 5.53, "highest_NQR_line_MHz": 1.65}, "O6": {"Vzz_1e21_V_per_m2": 8.61, "asymmetry": 0.13, "isotope": "17O", "quadrupole_coupling_size_MHz": 5.33, "highest_NQR_line_MHz": 1.59}, "O7": {"Vzz_1e21_V_per_m2": 8.21, "asymmetry": 0.29, "isotope": "17O", "quadrupole_coupling_size_MHz": 5.08, "highest_NQR_line_MHz": 1.5}, "O8": {"Vzz_1e21_V_per_m2": 4.54, "asymmetry": 0.61, "isotope": "17O", "quadrupole_coupling_size_MHz": 2.81, "highest_NQR_line_MHz": 0.793}, "O9": {"Vzz_1e21_V_per_m2": 7.64, "asymmetry": 0.35, "isotope": "17O", "quadrupole_coupling_size_MHz": 4.73, "highest_NQR_line_MHz": 1.39}, "O10": {"Vzz_1e21_V_per_m2": 4.11, "asymmetry": 0.58, "isotope": "17O", "quadrupole_coupling_size_MHz": 2.54, "highest_NQR_line_MHz": 0.722}}}, "ground_state": {"method": "r²SCAN+U", "program": "dft", "energy_above_hull_meV_per_atom": 0, "magnetic_order": "antiferromagnetic"}, "notes_on_the_results": {"notes": ["Where the asymmetry is near 1, Vzz's sign and axis say little."]}, "run_times": {"this_property": ["r²SCAN+U single point with electric field gradients (34 atoms, 100 k-points, spin-polarised): 97 s on 16 vCPUs (AMD EPYC)."]}}